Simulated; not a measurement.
{"formula": "SrAgBi2", "space_group": "P4/nmm", "property": "orbital make-up of the electronic states", "method": {"name": "r²SCAN+rVV10, with Löwdin's projections of the states", "program": "our DFT code", "known_error": "In our tests on 61 crystals, our DFT code and VASP agreed within 0.05 eV on a centre and 1 point on a share nine times in ten, but another choice of orbitals often changes a share by 10 to 60% of itself, and typically moves a centre by 0.1 eV, or by 0.3 for an early metal's d and 0.7 for a metal's p."}, "notes": ["Our DFT code projects the states on free atoms' orbitals, made orthogonal by Löwdin's method, and our own script averages over energy, so counts and shares are approximate.", "A shell's centre is the mean energy of the middle 80% of its filled states, over all its element's atoms, and its marks are the means around their 10% and 90% points. Its count includes its share of the bonds, so a formally empty shell has one too.", "Energies are from the Fermi level, and states are counted down to −12 eV, or −17 for Bi 6s and Bi 6p. A shell may have gaps between its marks, so its centre is a mean and needn't be a level. Weight in a distant band can pull a mark far out, and the centre too.", "Densities of states are of both spins, and are converged to about 5%, except beside narrow peaks and in dips. Those at the Fermi level are averaged over about 0.1 eV, so beside a steep edge they take in its tail.", "The rest of the states lies in shells that aren't named, such as most elements' outer s, or in no orbital, as between the atoms. Most metals' empty p shells aren't projected on, so their neighbours' counts and shares take in part of that weight.", "The empty d shell of Sr is projected on for the shares, and not for the counts.", "The d shell of Sr is wide enough to take in part of the neighbours' states, so its weight at the Fermi level can be too high.", "These states are calculated without spin–orbit coupling, which would split Bi 6p."], "structure": {"origin_choice": 2, "cell": {"a": 4.68, "c": 10.6}, "sites": [["Sr", "2c", 0.25, 0.25, 0.2437], ["Ag", "2a", 0.75, 0.25, 0], ["Bi", "2b", 0.75, 0.25, 0.5], ["Bi", "2c", 0.25, 0.25, 0.8355]], "relaxed_in": "r²SCAN+rVV10", "starting_structure": "a calculated one from the Alexandria database"}, "values": {"filled_shells": {"Ag 4d": {"electrons_per_atom": 9.8, "centre_eV": -4.75, "lower_mark_eV": -5.3, "upper_mark_eV": -3.8}, "Bi 6s": {"electrons_per_atom": 1.9, "centre_eV": -10.7, "lower_mark_eV": -11.6, "upper_mark_eV": -7.0}, "Bi 6p": {"electrons_per_atom": 3.8, "centre_eV": -2.06, "lower_mark_eV": -4.5, "upper_mark_eV": -0.4}}, "states_at_the_fermi_level_per_eV_per_atom": 0.54, "mean_states_per_eV_per_atom_in_ranges_from_the_fermi_level": {"−1.5 to 0 eV": 0.63, "−0.3 to 0 eV": 0.61, "0 to 0.3 eV": 0.46, "0 to 1.5 eV": 0.27}, "shares_at_the_fermi_level_percent": {"Bi 6p": 71, "Sr 4d": 18, "Ag 4d": 5, "Bi 6s": 2, "the rest": 4}, "states_at_the_fermi_level_per_eV_per_atom_of_its_element": {"Sr 4d": 0.38, "Ag 4d": 0.11, "Bi 6s": 0.022, "Bi 6p": 0.77}}, "ground_state": {"method": "r²SCAN+rVV10", "program": "our DFT code", "energy_above_hull_meV_per_atom": 52, "magnetic_order": "none"}, "notes_on_the_results": {"notes": ["Within 1.5 eV of the Fermi level the density of states, per eV and atom and averaged over about 0.1 eV, is highest (0.71) at −1.35 eV. Within 1.5 eV of the Fermi level it is lowest (0.11) at +1.25 eV."]}, "run_times": {"this_property": ["Our DFT code, r²SCAN+rVV10 single point with density of states, 2 runs (8 atoms, 256 k-points, 1,372-point k-mesh for the density of states): 18 to 19 s each on 16 vCPUs (AMD EPYC).", "Of these, the runs added for the analysis of the shells (methods run: r²SCAN+rVV10) used 4.8 vCPU-minutes.", "Of these, the runs added for the analysis of the Fermi level (methods run: r²SCAN+rVV10) used 5.1 vCPU-minutes.", "A calculation may also rest on runs that weren't added for it."]}}